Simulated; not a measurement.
{"formula": "Na2AgYF6", "space_group": "P2_1/c", "property": "relaxed structure and formation energy", "method": {"name": "r²SCAN", "program": "dft", "known_error": "On oxides and halides in our tests, it missed measured formation enthalpies by 0.07 eV per atom and volumes by 1% on average. Its competing phases and elements may have used any of our builds. Put on one zero, their energies agreed within 0.13 meV per atom in nine of ten, but about one magnetic run in fifty ended in another state."}, "notes": ["A learned potential took the relaxation's first steps, and DFT finished it. No distortion of lower symmetry was looked for, except any that an order of spins or orbitals brings, so the crystal may be unstable against one.", "The hull is built from a list of measured and predicted phases of these elements, in the same method. Most of those were relaxed by a learned potential and then loosely by DFT, which in a few left the potential's cell as it was.", "In our tests the cohesive energies of 22 transition metals missed by 0.4 eV per atom on average, and a compound carries its elements' errors in proportion.", "A label such as F1 counts that element's sites, in the structure's order.", "The formation energy is relative to bcc Na, fcc Ag, hcp Y (ferromagnetic in r²SCAN, unlike the real metal; the moments lower that metal by about 40 meV per Y atom) and F₂ molecules.", "r²SCAN puts Cu's and Ag's filled d levels too high, so such a compound's gap is typically 1 to 2 eV too narrow, and can close."], "values": {"formation_energy_eV_per_atom": -3.142, "energy_above_hull_meV_per_atom": 87, "cohesive_energy_eV_per_atom": 4.58, "band_gap_eV": 3.33, "gap_is_direct": false, "least_direct_gap_eV": 3.48, "density_g_per_cm3": 3.93, "volume_Å3_per_atom": 15.08, "magnetic_order": "none", "dimensions_of_bonding": 3, "is_polar": false, "nearest_neighbours_Å": {"Y–F": 2.17, "Ag–F": 2.22, "Na–F": 2.25}, "neighbours": {"Na": "6 F at 2.25 to 2.49 Å", "Ag": "6 F (2 at 2.22, 2 at 2.62 and 2 at 2.83 Å, the nearest two 180° apart)", "Y": "6 F (4 at 2.17 and 2 at 2.19 Å) [YF₆ octahedron, angles 83 to 97°]", "F1": "1 Y at 2.17 Å, 1 Ag at 2.22 Å and 2 Na at 2.28 and 2.46 Å", "F2": "1 Y at 2.19 Å, 2 Na at 2.28 and 2.49 Å and 1 Ag at 2.62 Å", "F3": "1 Y at 2.17 Å, 2 Na at 2.25 and 2.32 Å and 1 Ag at 2.83 Å"}, "shortest_distances_of_other_pairs_Å": {"Na–Ag": 3.36, "Na–Y": 3.46, "Na–Na": 3.75}, "lowest_mixture_of_other_formulas": [{"formula": "NaYF4", "space_group": "P3", "share_of_atoms": 0.6, "formation_energy_eV_per_atom": -4.011, "structure_is_from": "the Materials Project"}, {"formula": "NaAgF2", "space_group": "P6_3/mmc", "share_of_atoms": 0.4, "formation_energy_eV_per_atom": -2.056, "structure_is_by_analogy": true}], "energy_above_that_mixture_meV_per_atom": 87}, "structure": {"cell": {"a": 5.833, "b": 5.95, "c": 10.374, "beta": 123.08}, "sites": [["Na", "4e", 0.21, 0.0302, 0.7148], ["Ag", "2a", 0, 0, 0], ["Y", "2d", 0.5, 0, 0.5], ["F", "4e", 0.1492, 0.1697, 0.475], ["F", "4e", 0.2013, 0.7345, 0.3706], ["F", "4e", 0.4413, 0.1436, 0.2918]], "relaxed_in": "r²SCAN", "before_relaxation": {"source": "a calculated one from the Alexandria database", "space_group": "P2_1/c", "cell": {"a": 5.934, "b": 5.992, "c": 10.77, "beta": 122.69}, "sites": [["Na", "4e", 0.2112, 0.0239, 0.7144], ["Ag", "2a", 0, 0, 0], ["Y", "2d", 0.5, 0, 0.5], ["F", "4e", 0.1529, 0.1728, 0.4769], ["F", "4e", 0.2029, 0.7387, 0.3685], ["F", "4e", 0.4505, 0.1535, 0.3022]]}}, "notes_on_the_results": {"notes": ["Through its 6 F, Na shares a face with 1 Ag, edges with 1 Na and 2 Y, and corners with 4 Na (Na–F–Na 122 to 138°), 3 Ag and 2 Y. Through its 6 F, Ag shares faces with 2 Na, and corners with 6 Na and 6 Y. Through its 6 F, Y shares edges with 4 Na, and corners with 4 Na and 6 Ag.", "Another structure of this formula, one from the Materials Project in space group Fm-3m, lies 220 meV per atom above the crystal.", "No moments survive from a start with parallel spins.", "The band gap is indirect, from the zone-boundary point k = (0.5, 0, 0) to Γ. The least direct gap lies at Γ. Here k is in the reciprocal axes of the conventional cell."]}, "run_times": {"relaxation_and_ground_state": ["The learned potential PET-MAD, first guess at the structure, which DFT may not use (20 atoms): 11 s on 4 vCPUs (Intel Xeon).", "r²SCAN single point (20 atoms, 36 k-points, spin-polarised): 37 s on 4 vCPUs (Intel Xeon).", "r²SCAN single point (20 atoms, 140 k-points): 9 s on 16 vCPUs (Intel Xeon).", "r²SCAN relaxation (20 atoms, 36 k-points, 6 steps): 20 s on 16 vCPUs (Intel Xeon).", "r²SCAN single point with band energies, 2 runs (20 atoms, 36 k-points): 3 s (bands at 25 k-points) and 15 s (bands at 97 k-points) on 16 vCPUs.", "r²SCAN single point with band energies (20 atoms, 36 k-points, bands at 15 k-points): 17 s on 4 vCPUs (Intel Xeon).", "Together these used 17 vCPU-minutes."]}}